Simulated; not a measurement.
{"formula": "Sc6Cu5Zn", "space_group": "Cmmm", "property": "Bader charges", "method": {"name": "r²SCAN, with Bader's analysis of the density", "program": "our DFT code", "known_error": "In our tests on over 100 crystals, our DFT code's and VASP's mean charges of an element differed by 0.01 e in the median, and by about 0.3 e at most, in perchlorates, where our DFT code's match a calculation with all the electrons."}, "notes": ["A Bader charge is not an oxidation state: in a salt it's usually smaller, and in an alloy it also counts how the atoms share the space.", "Our own script averages the atoms' charges, and gives any maximum of the density on a bond between two like atoms of a non-metal or metalloid to those atoms.", "Electrons between the atoms, as in an electride, count as an atom's unless the density has a maximum there."], "structure": {"cell": {"a": 4.601, "b": 13.808, "c": 6.499}, "sites": [["Sc", "4k", 0, 0, 0.2447], ["Sc", "8n", 0, 0.3311, 0.2482], ["Cu", "2b", 0.5, 0, 0], ["Cu", "4i", 0, 0.1664, 0], ["Cu", "4j", 0, 0.162, 0.5], ["Zn", "2c", 0.5, 0, 0.5]], "relaxed_in": "r²SCAN", "starting_structure": "a calculated one from the Alexandria database"}, "values": {"mean_charges_e": {"Sc": 1.49, "Cu": -1.52, "Zn": -1.34}, "mean_basin_volumes_Å3": {"Sc": 11.7, "Cu": 22.7, "Zn": 22.8}}, "ground_state": {"method": "r²SCAN", "program": "our DFT code", "energy_above_hull_meV_per_atom": 3, "magnetic_order": "none"}, "run_times": {"this_property": ["Our DFT code, r²SCAN single point with Bader charges (12 atoms, 432 k-points): 56 s on 4 vCPUs (AMD EPYC)."]}}